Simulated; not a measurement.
{"formula": "BaCuSF", "space_group": "P4/nmm", "property": "the gap in a hybrid that is tuned to an exact condition in this crystal", "method": {"name": "an optimally tuned hybrid, starting from the crystal as relaxed in r²SCAN", "program": "Our DFT code; Quantum ESPRESSO 7.5 and the patched development version 8.0dev_s227 for the tuning; Wannier90 4.0.3", "run_in": "an optimally tuned hybrid with spin–orbit coupling", "in_general": "It is a PBE-based variant of Wing et al.'s hybrid (arXiv:2012.03278). Exact exchange has a share 1/ε∞ at long range. At short range it is tuned until removing an electron from a valence Wannier function costs its level's depth. Elements beyond Ni bring spin–orbit coupling. On 16 simple solids' measured cells, ours missed measured gaps by 0.13 eV on average, 0.4 at worst, allowing for omitted zero-point motion. Quantum ESPRESSO gives the energies, Wannier90 the function, pydefect the images' term and our DFT code the bands. Our own scripts find the share and the function's level and spread, and take spin–orbit coupling and off-mesh edges from a simpler hybrid.", "caveats": ["With r²SCAN's permittivity in place of a hybrid's, this version's gaps lay 0.1 eV under the published method's on average in 16 solids, and 0.3 eV under at most."]}, "notes": ["The crystal as relaxed in r²SCAN was calculated, with no atom moved, in a hybrid based on PBE whose share of exact exchange changes smoothly with the distance between electrons, from one value to another, and is half-way at 1.3 Å. That distance, set by a range parameter of 0.2 per bohr, is held fixed. Quantum ESPRESSO and Wannier90 tuned the share, and our DFT code gave the bands.", "The share at short range was tuned on a Wannier function of the topmost isolated valence bands (5 per formula unit), the one whose mean level was highest in a first trial. Its centre is at Cu, and its spread is 2.17 Å²."], "values": {"band_gap_by_the_optimally_tuned_hybrid_in_eV": 3.24, "excess_of_the_least_direct_gap_over_the_band_gap_by_the_optimally_tuned_hybrid_in_eV": 0, "tuned_share_of_exact_exchange_at_short_range_in_%": 25, "spread_of_the_Wannier_function_that_it's_tuned_on_in_Å²": 2.17}, "structure": {"origin_choice": 2, "cell": {"a": 4.092, "c": 9.071}, "sites": [["Ba", "2c", 0.25, 0.25, 0.3209], ["Cu", "2a", 0.75, 0.25, 0], ["S", "2c", 0.25, 0.25, 0.8568], ["F", "2b", 0.75, 0.25, 0.5]], "relaxed_in": "r²SCAN", "starting_structure": "a calculated one from the Materials Project"}, "notes_on_the_results": {"notes": ["At long range the share is 19.8%, the inverse of the electronic permittivity, which by perturbation theory in r²SCAN is 5.06, the mean of the principal values 4.08, 5.56 and 5.56.", "In exact theory, taking an electron out of the highest filled level costs just that level's depth. A solid's bands are too spread out to show whether a hybrid obeys this, so it is asked of the function. In a cell of 32 atoms, with 0.47 eV added for the hole's periodic images, taking the electron out cost 0.14 eV more than the depth at a share of 22%, and 0.14 eV less than the depth at a share of 28%. A straight line through those gives the tuned share, 25.0%. An error of a tenth in the images' term would move that by 1.0 points.", "Band gap in the tuned hybrid, with spin–orbit coupling: 3.24 eV, direct, at Γ. Without the coupling the band gap is 3.25 eV."]}, "run_times": {"this_calculation": ["Our DFT code, r²SCAN DFPT permittivity and Born charges with their ground state (8 atoms, 100 k-points, further k-points of its own for the field's response): 39 s on 4 vCPUs (AMD EPYC).", "pydefect, image-charge correction: 2 s on 4 vCPUs (AMD EPYC).", "Our DFT code, PBE-based global hybrid single point (8 atoms, 64 k-points): 15 s on 16 vCPUs (AMD EPYC).", "Our DFT code, range-separated hybrid single point (8 atoms, 64 k-points): 12 s on 16 vCPUs (AMD EPYC).", "Our DFT code, r²SCAN+SOC single point with band energies (8 atoms, 75 k-points, with a search for the band edges over many further k-points): 8 s on 16 vCPUs (Intel Xeon).", "Our DFT code, PBE-based global hybrid+SOC single point (8 atoms, 64 k-points): 79 s on 16 vCPUs (AMD EPYC)."]}}